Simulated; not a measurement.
{"formula": "Li2Ba6Pb3(P4O13)2(P2O7)2", "space_group": "P-1", "property": "electric field gradients and quadrupole couplings", "method": {"name": "r²SCAN", "program": "dft", "known_error": "In our tests on 74 crystals, 83 quadrupole couplings of various elements lay typically 10% from the measured ones, and within 25% four times in five, though small ones can be far off."}, "notes": ["The gradients are for atoms at rest. Vzz is the tensor's principal value of largest size. A coupling is the size of eQVzz/h, for the isotope's tabulated quadrupole moment Q (Stone, IAEA, INDC(NDS)-0833, 2021). A site's number counts its element's sites in the structure's order.", "Spin–orbit coupling is left out, which can move the gradients at and beside Pb. In our tests it moved some heavy elements' by next to nothing, and Bi's in Bi₂Se₃ by over half.", "We haven't compared a gradient at Pb1 and Pb2 with measurement, so the known error doesn't cover it.", "The remaining notes are on the crystal's structure and ground state.", "The gap in r²SCAN is typically 20 to 30% too narrow, by our tests.", "With spin–orbit coupling a gap in r²SCAN is usually too narrow, so it needn't be nearer the real one than the gap without."], "caution": "The crystal's structure or ground state is in some doubt; see the notes after the results.", "structure": {"cell": {"a": 7.576, "b": 7.861, "c": 15.743, "alpha": 80.48, "beta": 84.79, "gamma": 78.63}, "sites": [["Li", "2i", 0.0068, 0.4903, 0.3088], ["Ba", "2i", 0.1616, 0.0047, 0.243], ["Ba", "2i", 0.2394, 0.6483, 0.4923], ["Ba", "2i", 0.4072, 0.6651, 0.7487], ["Pb", "1a", 0, 0, 0], ["Pb", "2i", 0.3869, 0.3036, 0.0045], ["P", "2i", 0.0314, 0.5931, 0.8779], ["P", "2i", 0.1829, 0.0497, 0.5923], ["P", "2i", 0.2152, 0.6342, 0.1436], ["P", "2i", 0.2726, 0.2566, 0.4233], ["P", "2i", 0.3318, 0.0323, 0.8437], ["P", "2i", 0.3832, 0.2595, 0.678], ["O", "2i", 0.0088, 0.1673, 0.6117], ["O", "2i", 0.0409, 0.645, 0.7805], ["O", "2i", 0.0482, 0.5862, 0.0997], ["O", "2i", 0.0945, 0.3855, 0.427], ["O", "2i", 0.1004, 0.2662, 0.0788], ["O", "2i", 0.1786, 0.9577, 0.818], ["O", "2i", 0.174, 0.6192, 0.2396], ["O", "2i", 0.1894, 0.8573, 0.6189], ["O", "2i", 0.2179, 0.5476, 0.9133], ["O", "2i", 0.2233, 0.8219, 0.1016], ["O", "2i", 0.2459, 0.0787, 0.493], ["O", "2i", 0.2588, 0.4284, 0.6488], ["O", "2i", 0.295, 0.0877, 0.9327], ["O", "2i", 0.3159, 0.1886, 0.3385], ["O", "2i", 0.3406, 0.0973, 0.64], ["O", "2i", 0.3379, 0.2179, 0.7794], ["O", "2i", 0.3835, 0.5058, 0.1175], ["O", "2i", 0.4195, 0.7453, 0.3387], ["O", "2i", 0.4248, 0.3281, 0.4533], ["O", "2i", 0.4864, 0.086, 0.168]], "relaxed_in": "r²SCAN", "starting_structure": "a measured one from the Crystallography Open Database"}, "values": {"sites": {"Li": {"Vzz_1e21_V_per_m2": 0.147, "asymmetry": 0.54, "Vzz_axis": "at 79° to its shortest bond (to O)", "isotope": "7Li", "quadrupole_coupling_size_MHz": 0.142, "highest_NQR_line_MHz": 0.074}, "Ba1": {"Vzz_1e21_V_per_m2": -4.84, "asymmetry": 0.66, "isotope": "137Ba", "quadrupole_coupling_size_MHz": 27.6, "highest_NQR_line_MHz": 14.8}, "Ba2": {"Vzz_1e21_V_per_m2": 6.09, "asymmetry": 0.46, "isotope": "137Ba", "quadrupole_coupling_size_MHz": 34.8, "highest_NQR_line_MHz": 18.0}, "Ba3": {"Vzz_1e21_V_per_m2": 11.4, "asymmetry": 0.68, "isotope": "137Ba", "quadrupole_coupling_size_MHz": 65.2, "highest_NQR_line_MHz": 35.0}, "Pb1": {"Vzz_1e21_V_per_m2": 26.2, "asymmetry": 0.61}, "Pb2": {"Vzz_1e21_V_per_m2": 9.99, "asymmetry": 0.78}, "P1": {"Vzz_1e21_V_per_m2": 5.33, "asymmetry": 0.22}, "P2": {"Vzz_1e21_V_per_m2": -6.72, "asymmetry": 0.74}, "P3": {"Vzz_1e21_V_per_m2": 6.19, "asymmetry": 0.3}, "P4": {"Vzz_1e21_V_per_m2": 7.65, "asymmetry": 0.17}, "P5": {"Vzz_1e21_V_per_m2": 6.86, "asymmetry": 0.14}, "P6": {"Vzz_1e21_V_per_m2": -6.97, "asymmetry": 0.64}, "O1": {"Vzz_1e21_V_per_m2": 7.53, "asymmetry": 0.08, "isotope": "17O", "quadrupole_coupling_size_MHz": 4.66, "highest_NQR_line_MHz": 1.4}, "O2": {"Vzz_1e21_V_per_m2": 8.01, "asymmetry": 0.05, "isotope": "17O", "quadrupole_coupling_size_MHz": 4.96, "highest_NQR_line_MHz": 1.49}, "O3": {"Vzz_1e21_V_per_m2": 12.5, "asymmetry": 0.55, "isotope": "17O", "quadrupole_coupling_size_MHz": 7.73, "highest_NQR_line_MHz": 2.2}, "O4": {"Vzz_1e21_V_per_m2": 7.87, "asymmetry": 0.14, "isotope": "17O", "quadrupole_coupling_size_MHz": 4.87, "highest_NQR_line_MHz": 1.46}, "O5": {"Vzz_1e21_V_per_m2": 8.54, "asymmetry": 0.51, "isotope": "17O", "quadrupole_coupling_size_MHz": 5.29, "highest_NQR_line_MHz": 1.52}, "O6": {"Vzz_1e21_V_per_m2": 7.51, "asymmetry": 0.15, "isotope": "17O", "quadrupole_coupling_size_MHz": 4.65, "highest_NQR_line_MHz": 1.39}, "O7": {"Vzz_1e21_V_per_m2": 7.63, "asymmetry": 0.05, "isotope": "17O", "quadrupole_coupling_size_MHz": 4.72, "highest_NQR_line_MHz": 1.42}, "O8": {"Vzz_1e21_V_per_m2": 7.79, "asymmetry": 0.16, "isotope": "17O", "quadrupole_coupling_size_MHz": 4.82, "highest_NQR_line_MHz": 1.44}, "O9": {"Vzz_1e21_V_per_m2": 8.79, "asymmetry": 0.32, "isotope": "17O", "quadrupole_coupling_size_MHz": 5.44, "highest_NQR_line_MHz": 1.6}, "O10": {"Vzz_1e21_V_per_m2": 7.64, "asymmetry": 0.32, "isotope": "17O", "quadrupole_coupling_size_MHz": 4.73, "highest_NQR_line_MHz": 1.39}, "O11": {"Vzz_1e21_V_per_m2": 12.8, "asymmetry": 0.47, "isotope": "17O", "quadrupole_coupling_size_MHz": 7.91, "highest_NQR_line_MHz": 2.28}, "O12": {"Vzz_1e21_V_per_m2": 8.01, "asymmetry": 0.2, "isotope": "17O", "quadrupole_coupling_size_MHz": 4.96, "highest_NQR_line_MHz": 1.48}, "O13": {"Vzz_1e21_V_per_m2": 8.13, "asymmetry": 0.4, "isotope": "17O", "quadrupole_coupling_size_MHz": 5.03, "highest_NQR_line_MHz": 1.47}, "O14": {"Vzz_1e21_V_per_m2": 7.82, "asymmetry": 0.24, "isotope": "17O", "quadrupole_coupling_size_MHz": 4.84, "highest_NQR_line_MHz": 1.44}, "O15": {"Vzz_1e21_V_per_m2": 13.7, "asymmetry": 0.27, "isotope": "17O", "quadrupole_coupling_size_MHz": 8.49, "highest_NQR_line_MHz": 2.51}, "O16": {"Vzz_1e21_V_per_m2": 12.8, "asymmetry": 0.54, "isotope": "17O", "quadrupole_coupling_size_MHz": 7.93, "highest_NQR_line_MHz": 2.26}, "O17": {"Vzz_1e21_V_per_m2": 7.64, "asymmetry": 0.22, "isotope": "17O", "quadrupole_coupling_size_MHz": 4.73, "highest_NQR_line_MHz": 1.41}, "O18": {"Vzz_1e21_V_per_m2": 7.65, "asymmetry": 0.08, "isotope": "17O", "quadrupole_coupling_size_MHz": 4.73, "highest_NQR_line_MHz": 1.42}, "O19": {"Vzz_1e21_V_per_m2": 8.07, "asymmetry": 0.23, "isotope": "17O", "quadrupole_coupling_size_MHz": 5.0, "highest_NQR_line_MHz": 1.48}, "O20": {"Vzz_1e21_V_per_m2": 7.64, "asymmetry": 0.19, "isotope": "17O", "quadrupole_coupling_size_MHz": 4.73, "highest_NQR_line_MHz": 1.41}}}, "ground_state": {"method": "r²SCAN", "program": "dft", "energy_above_hull_meV_per_atom": 0, "magnetic_order": "none"}, "notes_on_the_results": {"notes": ["The remaining notes are on the crystal's structure and ground state.", "The ground state's band edges weren't searched for again with spin–orbit coupling, so its gap with that may be too wide."]}, "run_times": {"this_property": ["r²SCAN single point with electric field gradients (63 atoms, 50 k-points): 51 s on 16 vCPUs (AMD EPYC)."]}}